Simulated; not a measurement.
{"formula": "Bi25VO40", "space_group": "C2", "property": "orbital make-up of the electronic states", "method": {"name": "r²SCAN, with Löwdin's projections of the states", "program": "our DFT code", "known_error": "In our tests on 61 crystals, our DFT code and VASP agreed within 0.05 eV on a centre and 1 point on a share nine times in ten, but another choice of orbitals often changes a share by 10 to 60% of itself, and typically moves a centre by 0.1 eV, or by 0.3 for an early metal's d and 0.7 for a metal's p."}, "notes": ["Our DFT code projects the states on free atoms' orbitals, made orthogonal by Löwdin's method, and our own script averages over energy, so counts and shares are approximate.", "A shell's centre is the mean energy of the middle 80% of its filled states, over all its element's atoms, and its marks are the means around their 10% and 90% points. Its count includes its share of the bonds, so a formally empty shell has one too.", "What a shell has below the lowest energy that is counted, as in the 2s bands of N, O and F, is left out, so its count can be short.", "Energies are from the valence-band top, and states are counted down to −12 eV, or −17 for Bi 6s. A shell may have gaps between its marks, so its centre is a mean and needn't be a level. Weight in a distant band can pull a mark far out, and the centre too.", "The shares of the highest filled and the lowest empty state are means over any states that are degenerate with them. Those within 0.3 eV can differ, since a flatter band nearby can outweigh that state.", "The rest of the states lies in shells that aren't named, such as most elements' outer s, or in no orbital, as between the atoms. Most metals' empty p shells aren't projected on, so their neighbours' counts and shares take in part of that weight.", "These states are calculated without spin–orbit coupling, which would split Bi 6p.", "The remaining notes are on the crystal's structure and ground state.", "With spin–orbit coupling a gap in r²SCAN is usually too narrow, so it needn't be nearer the real one than the gap without."], "caution": "The crystal's structure or ground state is in some doubt; see the notes after the results.", "structure": {"cell": {"a": 14.591, "b": 10.28, "c": 14.561, "beta": 89.95}, "sites": [["Bi", "2a", 0, 0, 0], ["Bi", "4c", 0.0702, 1.0059, 0.2472], ["Bi", "4c", 0.0761, 0.506, 0.7533], ["Bi", "4c", 0.0766, 0.2041, 0.5995], ["Bi", "4c", 0.0862, 0.6898, 0.0953], ["Bi", "4c", 0.0908, 0.3279, 0.0825], ["Bi", "4c", 0.1026, 0.8454, 0.5762], ["Bi", "4c", 0.1479, 0.3484, 0.328], ["Bi", "4c", 0.1532, 0.8384, 0.8327], ["Bi", "4c", 0.1623, 0.1923, 0.8477], ["Bi", "4c", 0.1738, 0.703, 0.3463], ["Bi", "4c", 0.245, 0.0219, 0.0662], ["Bi", "4c", 0.2495, 0.0525, 0.4277], ["V", "2b", 0, 0.5268, 0.5], ["O", "4c", -0.002, 0.1382, 0.8864], ["O", "4c", 0.0002, 0.3245, 0.3027], ["O", "4c", 0.001, 0.6234, 0.5961], ["O", "4c", 0.001, 0.8415, 0.1821], ["O", "4c", 0.0546, 0.0336, 0.6859], ["O", "4c", 0.0547, 0.5334, 0.1936], ["O", "4c", 0.0963, 0.4299, 0.4989], ["O", "4c", 0.1211, 0.3839, 0.8674], ["O", "4c", 0.1239, 0.8899, 0.3647], ["O", "4c", 0.14, 0.8945, 0.9939], ["O", "4c", 0.1309, 0.1616, 0.3823], ["O", "4c", 0.1298, 0.6479, 0.8704], ["O", "4c", 0.1797, 0.1985, 0.0001], ["O", "4c", 0.1763, 0.2747, 0.1901], ["O", "4c", 0.1805, 0.7729, 0.6834], ["O", "4c", 0.1823, 0.5129, 0.0557], ["O", "4c", 0.1863, 0.2675, 0.6797], ["O", "4c", 0.1896, 1.0154, 0.5556], ["O", "4c", 0.1919, 0.757, 0.1784], ["O", "4c", 0.2002, 0.724, 0.4969]], "relaxed_in": "r²SCAN", "starting_structure": "a calculated one from the Materials Project"}, "values": {"filled_shells": {"Bi 6s": {"electrons_per_atom": 1.7, "centre_eV": -8.57, "lower_mark_eV": -10.4, "upper_mark_eV": -1.4}, "Bi 6p": {"electrons_per_atom": 1.4, "centre_eV": -3.77, "lower_mark_eV": -5.4, "upper_mark_eV": -1.6}, "V 3d": {"electrons_per_atom": 3.0, "centre_eV": -3.85, "lower_mark_eV": -4.9, "upper_mark_eV": -2.4}, "O 2p": {"electrons_per_atom": 5.0, "centre_eV": -2.8, "lower_mark_eV": -5.8, "upper_mark_eV": -1.1}}, "shares_within_0.3_eV_of_the_valence_band_top_percent": {"O 2p": 74, "Bi 6s": 17, "Bi 6p": 6, "the rest": 3}, "shares_within_0.3_eV_of_the_conduction_band_bottom_percent": {"Bi 6p": 64, "O 2p": 12, "Bi 6s": 5, "V 3d": 3, "the rest": 16}, "shares_of_the_highest_filled_state_percent": {"O 2p": 75, "Bi 6s": 17, "Bi 6p": 5, "the rest": 3}, "shares_of_the_lowest_empty_state_percent": {"Bi 6p": 66, "O 2p": 10, "Bi 6s": 7, "V 3d": 2, "the rest": 16}}, "ground_state": {"method": "r²SCAN", "program": "our DFT code", "energy_above_hull_meV_per_atom": 3, "magnetic_order": "none"}, "notes_on_the_results": {"notes": ["The remaining notes are on the crystal's structure and ground state.", "The ground state's band edges weren't searched for again with spin–orbit coupling, so its gap with that may be too wide.", "Without spin–orbit coupling, a wide gap in r²SCAN of an oxide of Bi is typically within about 10% of the measured edge of absorption."]}, "run_times": {"this_property": ["Our DFT code, r²SCAN single point with density of states (66 atoms, 3×3×3 k-mesh, 196-point k-mesh for the density of states): 13 min on 16 vCPUs (AMD EPYC)."]}}